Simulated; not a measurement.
{"formula": "La2Ni3GaGe4", "space_group": "P-4m2", "property": "electric field gradients and quadrupole couplings", "method": {"name": "r²SCAN", "program": "our DFT code", "known_error": "In our tests on 74 crystals, 83 quadrupole couplings of various elements lay typically 10% from the measured ones, and within 25% four times in five, though small ones can be far off."}, "notes": ["The gradients are for atoms at rest. Vzz is the tensor's principal value of largest size. A coupling is the size of eQVzz/h, for the isotope's tabulated quadrupole moment Q (Stone, IAEA, INDC(NDS)-0833, 2021). A site's number counts its element's sites in the structure's order."], "caution": "Some of these results are doubtful; see the notes after them.", "values": {"sites": {"La": {"Vzz_1e21_V_per_m2": 5.1, "asymmetry": 0.84, "isotope": "139La", "quadrupole_coupling_size_MHz": 25.4, "highest_NQR_line_MHz": 5.03}, "Ni1": {"Vzz_1e21_V_per_m2": -1.68, "asymmetry": 0.0, "isotope": "61Ni", "quadrupole_coupling_size_MHz": 6.58, "highest_NQR_line_MHz": 3.29}, "Ni2": {"Vzz_1e21_V_per_m2": -1.52, "asymmetry": 0.02, "isotope": "61Ni", "quadrupole_coupling_size_MHz": 5.95, "highest_NQR_line_MHz": 2.98}, "Ga": {"Vzz_1e21_V_per_m2": -4.52, "asymmetry": 0.0, "Vzz_axis": "along c", "isotope": "69Ga", "quadrupole_coupling_size_MHz": 18.7, "highest_NQR_line_MHz": 9.34}, "Ge1": {"Vzz_1e21_V_per_m2": -10.2, "asymmetry": 0.0, "isotope": "73Ge", "quadrupole_coupling_size_MHz": 48.4, "highest_NQR_line_MHz": 8.07}, "Ge2": {"Vzz_1e21_V_per_m2": -10.7, "asymmetry": 0.0, "isotope": "73Ge", "quadrupole_coupling_size_MHz": 50.5, "highest_NQR_line_MHz": 8.42}, "Ge3": {"Vzz_1e21_V_per_m2": 5.32, "asymmetry": 0.79, "isotope": "73Ge", "quadrupole_coupling_size_MHz": 25.2, "highest_NQR_line_MHz": 3.98}}}, "structure": {"cell": {"a": 4.2, "c": 10.01}, "sites": [["La", "2g", 0, 0.5, 0.258], ["Ni", "1a", 0, 0, 0], ["Ni", "2g", 0, 0.5, 0.6171], ["Ga", "1b", 0.5, 0.5, 0], ["Ge", "1c", 0.5, 0.5, 0.5], ["Ge", "1d", 0, 0, 0.5], ["Ge", "2g", 0, 0.5, 0.8571]], "relaxed_in": "r²SCAN", "starting_structure": "a calculated one from the Alexandria database"}, "ground_state": {"method": "r²SCAN", "program": "our DFT code", "energy_above_hull_meV_per_atom": 36, "magnetic_order": "none"}, "notes_on_the_results": {"notes": ["By Löwdin's projections, Ga's p orbital along the axis of Vzz holds 0.77 electrons, and the two across it 0.73 each on average. These counts move charge from anions to cations, so they compare only between sites with like neighbours, and to about 0.03 electron. In our tests an imbalance of under 0.2 electron followed the gradient poorly.", "The gradient at Ni1 and Ni2 is less sure than the known error says. In our repeats of gradients over 0.3 × 10²¹ V/m² that passed our other checks, our DFT code's and VASP's sizes differed by over a quarter at 17 of 48 sites of Ni and 12 of 44 of Ir, against 4% of all others.", "At La, Ni1, Ni2, Ge1, Ge2 and Ge3, a coarser mesh of k-points may change the gradient by up to a quarter, or by 0.04 × 10²¹ V/m² where it is small.", "Where the asymmetry is near 1, Vzz's sign and axis say little."]}, "run_times": {"this_property": ["Our DFT code, r²SCAN single point with electric field gradients (10 atoms, 2,250 k-points): 39 s on 16 vCPUs (AMD EPYC).", "Our DFT code, r²SCAN single point with electric field gradients (10 atoms, 1,024 k-points): 69 s on 4 vCPUs (AMD EPYC).", "Our DFT code, r²SCAN single point (10 atoms, 486 k-points): 54 s on 4 vCPUs (AMD EPYC).", "Together these used 19 vCPU-minutes."]}}